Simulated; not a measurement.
{"formula": "MnHClF2", "space_group": "P2_1/m", "property": "magnetic ground state among collinear orders", "method": {"name": "r²SCAN+U+rVV10 (U = 1.7 eV on Mn)", "program": "dft", "known_error": "On oxides and halides with a U in our tests, it told rightly whether a magnet has a net moment or is an antiferromagnet in 158 of 184, missed measured ordered moments by 0.3 μB on average, and gave an order to 10 of 11 that really have none. Its competing phases and elements may have used any of our builds. Put on one zero, their energies agreed within 0.13 meV per atom in nine of ten, but about one magnetic run in fifty ended in another state."}, "notes": ["The moments are spins alone, and a site's is that within a sphere whose radius is about 0.4 of its atom's shortest bond.", "In our tests on five chlorides and bromides, the gap in r²SCAN with a U was up to 1.5 eV too narrow. We have tested no fluoride, whose gap may be several eV too narrow."], "caution": "Some of these results are doubtful; see the notes after them.", "structure": {"cell": {"a": 5.81, "b": 3.641, "c": 7.962, "beta": 127.75}, "sites": [["Mn", "2e", 0.2985, 0.25, 0.229], ["H", "2e", 0.6834, 0.25, 0.0789], ["Cl", "2e", 0.8053, 0.25, 0.6024], ["F", "2e", 0.6068, 0.25, 0.1608], ["F", "2e", 0.815, 0.25, -0.0215]], "relaxed_in": "r²SCAN+U+rVV10 (U = 1.7 eV on Mn)", "starting_structure": "a calculated one from the Alexandria database"}, "values": {"magnetic_order": "antiferromagnetic", "kind_of_order_is_decided_in_this_method": true, "net_moment_μB_per_formula_unit": 0.0, "site_moments_μB": {"Mn": [4.29, -4.29]}, "list_of_orders": [{"order": "spins opposed in all of the Mn–Mn pairs at 3.62 Å, none at 3.64 Å, none at 5.83 Å and all at 6.35 Å", "energy_meV_per_magnetic_atom": -1.9}, {"order": "the ground state's order (spins opposed in half of the Mn–Mn pairs at 3.62 Å, all at 3.64 Å, none at 5.83 Å and none at 6.35 Å)", "energy_meV_per_magnetic_atom": -1.7}, {"order": "spins opposed in half of the Mn–Mn pairs at 3.62 Å, all at 3.64 Å, all at 5.83 Å and none at 6.35 Å", "energy_meV_per_magnetic_atom": -1.7}, {"order": "spins opposed in all of the Mn–Mn pairs at 3.62 Å, none at 3.64 Å, all at 5.83 Å and all at 6.35 Å", "energy_meV_per_magnetic_atom": -1.7}, {"order": "parallel spins", "energy_meV_per_magnetic_atom": 0}]}, "ground_state": {"method": "r²SCAN+U+rVV10", "program": "dft", "energy_above_hull_meV_per_atom": 49}, "notes_on_the_results": {"notes": ["By their coarse meshes of k-points, the list's energies can be several meV off.", "The crystal's relaxation moved far from the starting structure.", "Spins are opposed in 3/4 of the Mn–Mn pairs at 3.63 Å and in half at 3.88 Å. The spins form (010) layers 1.8 Å apart, two up and two down.", "This is the lowest state found from 17 collinear starts. The list's distances and energies, per Mn, are from rougher runs with fewer k-points, on the structure relaxed from parallel spins. With the two compared states relaxed and with the full k-points, this state lies 2.0 meV per Mn below parallel spins. The order that is lowest in the list has no final run to set against this one, so the pattern of the opposed spins is in doubt. The list leaves out further states, from −1.6 up."]}}